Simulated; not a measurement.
{"formula": "ZrZnSi", "space_group": "P-6m2", "property": "orbital make-up of the electronic states", "method": {"name": "r²SCAN, with Löwdin's projections of the states", "program": "our DFT code", "known_error": "In our tests on 61 crystals, our DFT code and VASP agreed within 0.05 eV on a centre and 1 point on a share nine times in ten, but another choice of orbitals often changes a share by 10 to 60% of itself, and typically moves a centre by 0.1 eV, or by 0.3 for an early metal's d and 0.7 for a metal's p."}, "notes": ["Our DFT code projects the states on free atoms' orbitals, made orthogonal by Löwdin's method, and our own script averages over energy, so counts and shares are approximate.", "A shell's centre is the mean energy of the middle 80% of its filled states, over all its element's atoms, and its marks are the means around their 10% and 90% points. Its count includes its share of the bonds, so a formally empty shell has one too.", "In our tests against measurement (in arXiv:1505.05245 and arXiv:2007.11150), r²SCAN put the d states of Zn and Cd 1.6 to 3.2 eV too high.", "Energies are from the Fermi level, and states are counted down to −17 eV. A shell may have gaps between its marks, so its centre is a mean and needn't be a level. Weight in a distant band can pull a mark far out, and the centre too.", "Densities of states are of both spins, and are converged to about 5%, except beside narrow peaks and in dips. Those at the Fermi level are averaged over about 0.1 eV, so beside a steep edge they take in its tail.", "The rest of the states lies in shells that aren't named, such as most elements' outer s, or in no orbital, as between the atoms. Most metals' empty p shells aren't projected on, so their neighbours' counts and shares take in part of that weight."], "values": {"filled_shells": {"Zr 4d": {"electrons_per_atom": 3.5, "centre_eV": -2.44, "lower_mark_eV": -7.0, "upper_mark_eV": -0.6}, "Zn 3d": {"electrons_per_atom": 9.9, "centre_eV": -8.32, "lower_mark_eV": -8.8, "upper_mark_eV": -7.8}, "Si 3p": {"electrons_per_atom": 3.5, "centre_eV": -3.76, "lower_mark_eV": -7.3, "upper_mark_eV": -1.6}}, "states_at_the_fermi_level_per_eV_per_atom": 0.13, "mean_states_per_eV_per_atom_in_ranges_from_the_fermi_level": {"−1.5 to 0 eV": 0.4, "−0.3 to 0 eV": 0.18, "0 to 0.3 eV": 0.12, "0 to 1.5 eV": 0.33}, "shares_at_the_fermi_level_percent": {"Zr 4d": 79, "Si 3p": 10, "Zn 3d": 2, "the rest": 9}, "states_at_the_fermi_level_per_eV_per_atom_of_its_element": {"Zr 4d": 0.3, "Zn 3d": 0.007, "Si 3p": 0.039}}, "structure": {"cell": {"a": 3.974, "c": 3.639}, "sites": [["Zr", "1a", 0, 0, 0], ["Zn", "1d", "1/3", "2/3", 0.5], ["Si", "1f", "2/3", "1/3", 0.5]], "relaxed_in": "r²SCAN", "starting_structure": "a calculated one from the Alexandria database"}, "ground_state": {"method": "r²SCAN", "program": "our DFT code", "energy_above_hull_meV_per_atom": 63, "magnetic_order": "none"}, "notes_on_the_results": {"notes": ["Within 1.5 eV of the Fermi level the density of states, per eV and atom and averaged over about 0.1 eV, is highest (0.69) at −1.40 eV. Within 1.5 eV of the Fermi level it is lowest (0.11) at +0.10 eV."]}, "run_times": {"this_property": ["Our DFT code, r²SCAN single point with density of states (3 atoms, 10×10×10 k-mesh, 6,498-point k-mesh for the density of states): 27 s on 4 vCPUs (Intel Xeon)."]}}